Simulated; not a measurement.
{"formula": "Ca7NiIr2O12", "space_group": "R32", "property": "relaxed structure and formation energy", "method": {"name": "r²SCAN+U (U = 2.4 eV on Ni)", "program": "Our DFT code, and our DFT code for spin–orbit coupling, in r²SCAN's locally collinear form", "known_error": "On oxides and halides with a U in our tests, it missed measured formation enthalpies by 0.03 eV per atom and volumes by 1% on average. Its competing phases and elements may have used any of our builds. Put on one zero, their energies agreed within 0.13 meV per atom in nine of ten, but about one magnetic run in fifty ended in another state."}, "notes": ["A learned potential took the relaxation's first steps, and DFT finished it. No distortion of lower symmetry was looked for, except any that an order of spins or orbitals brings, so the crystal may be unstable against one.", "The values with spin–orbit coupling rest on a further run, with no atom moved and the spins started along c. All the others leave it out. In our tests on six compounds, our DFT code and VASP differed by 0.01 eV per atom on average in the coupling's effect on the formation energy.", "The hull is built from a list of measured and predicted phases of these elements, in the same method. Most of those were relaxed by a learned potential and then loosely by DFT, which in a few left the potential's cell as it was.", "The energies of the metals with a U, and of O₂, F₂ and Cl₂, each have a shift that is fitted to measured formation enthalpies.", "A label such as Ca1 counts that element's sites, in the structure's order.", "The formation energy is relative to fcc Ca, Ni's fitted energy, fcc Ir and O₂'s fitted energy.", "Our list of phases has no other structure of this formula, so none was compared.", "The relaxed crystal is itself among the listed phases, one from the Materials Project.", "Its two gaps alone don't show whether spin–orbit coupling has inverted the bands.", "The magnetic orders were compared without spin–orbit coupling, which is strong on Ir, and can change which is lowest.", "r²SCAN+U can choose the wrong magnetic order, or give one to a crystal that really has none."], "caution": "Some of these results are doubtful; see the notes after them.", "values": {"formation_energy_eV_per_atom": -2.466, "energy_above_hull_meV_per_atom": 54, "band_gap_eV": 0.0, "states_at_fermi_level_per_eV_per_atom": 0.09, "unenhanced_sommerfeld_coefficient_mJ_per_K2_per_mol_of_atoms": 0.21, "density_g_per_cm3": 5.57, "volume_Å3_per_atom": 12.4, "magnetic_order": "ferrimagnetic", "kind_of_order_is_decided_in_this_method": null, "net_moment_μB_per_formula_unit": 0.0, "formation_energy_with_spin_orbit_eV_per_atom": -2.482, "band_gap_with_spin_orbit_eV": 0.28, "dimensions_of_bonding": 3, "is_polar": false, "nearest_neighbours_Å": {"Ir–O": 2.0, "Ni–O": 2.18, "Ca–O": 2.3}, "neighbours": {"Ca1": "6 O at 2.30 Å [distorted CaO₆ trigonal prism]", "Ca2": "8 O at 2.39 to 2.69 Å", "Ca3": "8 O at 2.31 to 2.74 Å", "Ni": "6 O at 2.18 Å [distorted NiO₆ trigonal prism]", "Ir": "6 O (3 at 2.00 and 3 at 2.02 Å) [IrO₆ octahedron, angles 86 to 92°]", "O1": "1 Ir at 2.00 Å, 1 Ni at 2.18 Å and 4 Ca at 2.31 to 2.69 Å", "O2": "1 Ir at 2.02 Å and 5 Ca at 2.30 to 2.74 Å"}, "shortest_distances_of_other_pairs_Å": {"Ni–Ir": 2.74, "Ca–Ir": 2.78, "Ca–Ni": 3.3, "Ca–Ca": 3.37}, "lowest_mixture_of_other_formulas": [{"formula": "Ca5Ir3O12", "space_group": "P-62m", "share_of_atoms": 0.519, "formation_energy_eV_per_atom": -2.248, "structure_is_from": "OQMD"}, {"formula": "CaO", "space_group": "Fm-3m", "share_of_atoms": 0.377, "formation_energy_eV_per_atom": -3.293, "structure_is_from": "the Materials Project"}, {"formula": "NiO", "space_group": "Fm-3m", "share_of_atoms": 0.091, "formation_energy_eV_per_atom": -1.234, "structure_is_from": "the Materials Project"}, {"formula": "Ir", "share_of_atoms": 0.013}], "energy_above_that_mixture_meV_per_atom": 54}, "structure": {"cell": {"a": 9.248, "c": 11.048}, "sites": [["Ca", "3a", 0, 0, 0], ["Ca", "9d", 0.6356, 0, 0], ["Ca", "9e", 0.3569, 0, 0.5], ["Ni", "3b", 0, 0, 0.5], ["Ir", "6c", 0, 0, 0.2516], ["O", "18f", 0.03, 0.1833, 0.636], ["O", "18f", 0.031, 0.8396, 0.1458]], "relaxed_in": "r²SCAN+U (U = 2.4 eV on Ni)", "before_relaxation": {"source": "a calculated one from the Materials Project", "space_group": "R32", "cell": {"a": 9.344, "c": 11.16}, "sites": [["Ca", "3a", 0, 0, 0], ["Ca", "9d", 0.6362, 0, 0], ["Ca", "9e", 0.3559, 0, 0.5], ["Ni", "3b", 0, 0, 0.5], ["Ir", "6c", 0, 0, 0.2519], ["O", "18f", 0.0302, 0.1837, 0.6357], ["O", "18f", 0.0314, 0.84, 0.1457]]}}, "notes_on_the_results": {"notes": ["The states at the Fermi level are averaged over about 0.1 eV. Its bands overlap so little that this average may be what gives it most of them, so they and the Sommerfeld coefficient are only rough.", "Through its 6 O, Ca1 shares faces with 2 Ir, edges with 9 Ca, and corners with 6 Ca (Ca–O–Ca 166°). Through its 8 O, Ca2 shares faces with 4 Ca and 2 Ir, edges with 5 Ca and 2 Ni, and corners with 6 Ca and 2 Ir. Through its 8 O, Ca3 shares faces with 4 Ca and 2 Ir, edges with 6 Ca and 1 Ni, and corners with 4 Ca, 2 Ni and 2 Ir. Through its 6 O, Ni shares faces with 2 Ir, edges with 9 Ca, and corners with 6 Ca. Through its 6 O, Ir shares faces with 7 Ca and 1 Ni, and corners with 6 Ca.", "A distortion to a lower symmetry strains the crystal by up to 0.7% and shifts atoms by up to 0.05 Å, which is averaged out in the structure that is given. Before that averaging, Ir has 6 O at 1.99 to 2.05 Å; Ni has 6 O (2 at 2.15, 2 at 2.18 and 2 at 2.21 Å).", "Occupations of the d shells' natural orbitals, out of 1 for each spin, with U = 2.4 eV on Ni: Ni, majority 1.00 × 4, 0.99 and minority 1.00 × 2, 0.99, 0.16, 0.15.", "The electrons with a U may settle in several states, and this is the lowest that a search found in this cell.", "Any gap is under 0.05 eV, as the valence and conduction bands touch or nearly do. They are at most 0.03 eV apart.", "The crystal comes out as a metal with its U, which suits insulators: a U favours moments, and an order of charges or orbitals that would open a gap can be missed.", "That build's U acts on slightly different orbitals, and its runs started from the ground state's moments, but not from its filling of the orbitals. The run with the coupling has a gap of 0.28 eV, and the ground state has none without it, where one under 0.05 eV counts as none. With the coupling, single spins ended up to 42° from their starting order and axis, so its changes include that. The spins' common axis was held where it started, and another may be lower in energy. Of the run without the coupling, our DFT code warned, as it usually does for a metal with a U, that a state with another order of spins, orbitals or charges may be lower and have a gap.", "With spin–orbit coupling, Ir's spin density can point many ways within each atom, and r²SCAN has no unique form for that. The run with it takes the locally collinear form, which follows the spin's direction at each point. The gap and Ir's spin can depend strongly on that choice, and on the code. The projected form, which is our DFT code's default and takes only the spin along one axis, tends to give narrower gaps, and the multicollinear form wider ones. None is known to be the most accurate. We haven't tested this form's energies or densities of states against another code."]}, "run_times": {"relaxation_and_ground_state": ["The learned potential PET-OMat, first guess at the structure, which DFT may not use (22 atoms): 10 s on 4 vCPUs (AMD EPYC).", "Our DFT code, r²SCAN+U single point, 17 runs: from 20 s to 2.1 min (both of those: 22 atoms, 32 k-points, spin-polarised) on 4 vCPUs (AMD EPYC), summing to 15 min.", "Our DFT code, r²SCAN+U single point, 37 runs (spin-polarised): from 12 s (22 atoms, 100 k-points, light settings) to 5.6 min (44 atoms, 216 k-points) on 16 vCPUs (AMD EPYC), summing to 36 min.", "Our DFT code, r²SCAN+U search for the lowest filling of the orbitals, 3 runs (spin-polarised, light settings): from 98 s (44 atoms, 9 k-points) to 3.5 min (22 atoms, 12 k-points) on 4 vCPUs (AMD EPYC), summing to 7.2 min.", "Our DFT code, r²SCAN+U relaxation, 14 runs (spin-polarised): from 31 s (22 atoms, 128 k-points, 5 steps) to 5.1 min (44 atoms, 192 k-points, 4 steps) on 16 vCPUs (AMD EPYC), summing to 29 min.", "Our DFT code, r²SCAN+U single point with band energies, 3 runs (22 atoms, 320 k-points, spin-polarised): from 66 s (bands at 16 k-points) to 2.2 min (bands at 223 k-points) on 16 vCPUs (AMD EPYC), summing to 4.4 min.", "Our DFT code, r²SCAN+U single point with band energies (22 atoms, 96 k-points, bands at 20 k-points, with the density of states on a finer mesh, spin-polarised): 7.0 min on 16 vCPUs (Intel Xeon).", "Our DFT code, r²SCAN+U+SOC single point with band energies (22 atoms, 96 k-points, bands at 20 k-points, with a search for the band edges over many further k-points, with the density of states on a finer mesh): 29 min on 16 vCPUs (Intel Xeon).", "Together these used 30 vCPU-hours."]}}